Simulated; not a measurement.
{"formula": "V3Mo3Ru", "space_group": "P2_1/m", "property": "Bader charges", "method": {"name": "r²SCAN, with Bader's analysis of the density", "program": "our DFT code", "known_error": "In our tests on over 100 crystals, our DFT code's and VASP's mean charges of an element differed by 0.01 e in the median, and by about 0.3 e at most, in perchlorates, where our DFT code's match a calculation with all the electrons."}, "notes": ["Sites are numbered by element in the order of the structure's list, and are given only where an element's atoms differ by 0.05 e or more.", "A Bader charge is not an oxidation state: in a salt it's usually smaller, and in an alloy it also counts how the atoms share the space.", "Our own script averages the atoms' charges, and gives any maximum of the density on a bond between two like atoms of a non-metal or metalloid to those atoms.", "Electrons between the atoms, as in an electride, count as an atom's unless the density has a maximum there."], "values": {"mean_charges_e": {"V": 0.7, "Mo": -0.23, "Ru": -1.42}, "charges_of_unlike_sites_e": {"V1": 0.71, "V2": 0.79, "V3": 0.62, "Mo1": -0.31, "Mo2": -0.28, "Mo3": -0.1}, "mean_basin_volumes_Å3": {"V": 10.8, "Mo": 16.1, "Ru": 19.0}}, "structure": {"cell": {"a": 6.677, "b": 4.303, "c": 7.5, "beta": 112.12}, "sites": [["V", "2e", 0.0708, 0.25, 0.1098], ["V", "2e", 0.3537, 0.25, 0.5336], ["V", "2e", 0.9273, 0.25, 0.3954], ["Mo", "2e", 0.2091, 0.25, 0.8161], ["Mo", "2e", 0.4984, 0.25, 0.2555], ["Mo", "2e", 0.6495, 0.25, 0.9659], ["Ru", "2e", 0.7862, 0.25, 0.6735]], "relaxed_in": "r²SCAN", "starting_structure": "a calculated one from the Alexandria database"}, "ground_state": {"method": "r²SCAN", "program": "our DFT code", "energy_above_hull_meV_per_atom": 52, "magnetic_order": "none"}, "run_times": {"this_property": ["Our DFT code, r²SCAN single point with Bader charges (14 atoms, 490 k-points): 32 s on 16 vCPUs (AMD EPYC)."]}}